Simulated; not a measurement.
{"formula": "Fe6IrSi", "space_group": "P4/mmm", "property": "plasma frequency and Fermi velocity", "method": {"name": "r²SCAN", "program": "The DFT code and BoltzTraP2 26.3.1", "known_error": "In our tests on 28 metals, its plasma frequencies missed the measured ones by 13% in the median and were mostly too high, most of all in the magnets Fe and FeSn, at 1.7 and 2.6 times the measured."}, "notes": ["BoltzTraP2 interpolated the bands from 486 irreducible k-points. The sums over the Fermi surface are at 300 K, without spin–orbit coupling. The plasma frequency is Drude's, unscreened. All electrons are taken to have one mean free path λ, which isn't calculated. Correlations that make electrons heavier are left out.", "These are the figures of the magnetic order that is given, and can change much with that order.", "The remaining notes are on the crystal's structure and ground state.", "r²SCAN puts the magnetic metals Cr, Fe and Co too low in energy beside many of their compounds, so one that has been made can seem unstable, most of all where that element is among its competing phases.", "The magnetic orders were compared without spin–orbit coupling, which is strong on Ir, and can change which is lowest.", "r²SCAN can give a metal moments that are too large, or that the real one lacks, and can choose the wrong order."], "values": {"plasma_frequency_eV": 4.94, "rms_fermi_velocity_1e5_m_per_s": 3.88, "resistivity_times_mean_free_path_1e-16_ohm_m2": 9.49, "lowest_plasma_frequency_eV": 4.82, "highest_plasma_frequency_eV": 5.17, "resistivity_times_mean_free_path_along_best_axis_1e-16_ohm_m2": 8.89, "resistivity_times_mean_free_path_along_worst_axis_1e-16_ohm_m2": 9.83, "spin_polarisation_of_current_percent": 56}, "structure": {"cell": {"a": 4.09, "c": 5.789}, "sites": [["Fe", "1a", 0, 0, 0], ["Fe", "1d", 0.5, 0.5, 0.5], ["Fe", "4i", 0, 0.5, 0.2445], ["Ir", "1b", 0, 0, 0.5], ["Si", "1c", 0.5, 0.5, 0]], "relaxed_in": "r²SCAN", "starting_structure": "a calculated one from the Open Quantum Materials Database"}, "ground_state": {"method": "r²SCAN", "program": "dft", "energy_above_hull_meV_per_atom": 72, "magnetic_order": "ferromagnetic"}, "notes_on_the_results": {"notes": ["The plasma frequency is 4.82 eV in the ab plane and 5.17 along c, with a root mean square of 4.94.", "The resistivity times λ is 9.83 × 10⁻¹⁶ Ω m² in the ab plane and 8.89 along c, with a harmonic mean of 9.49.", "The mean plasma frequency is 4.37 eV for the majority spin and 2.31 eV for the minority spin, which add in squares. In these sums the two spins have 0.20 and 0.55 states per eV and atom, with root-mean-square velocities of 6.57 and 2.13 × 10⁵ m/s. With one relaxation time, the current's spin polarisation is 56%, in favour of the majority spin."]}, "run_times": {"this_property": ["r²SCAN single point with band energies, 5 runs (8 atoms, 864 k-points, spin-polarised): from 11 s (bands at 84 k-points) to 25 s (bands at 320 k-points) on 16 vCPUs (AMD EPYC), summing to 84 s.", "BoltzTraP2, band interpolation and Boltzmann transport, 3 runs (8 atoms, 15 bands): from 15 s (205 irreducible k-points) to 20 s (84 irreducible k-points) on 4 vCPUs (AMD EPYC), summing to 51 s.", "Together these used 26 vCPU-minutes."]}}